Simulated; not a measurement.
{"material": "amorphous SiO₂/largely crystalline HfO₂ with an oxide layer of 75% Ga and 25% Ba", "family": "dipole layers between amorphous silica and largely crystalline hafnia", "design": {"dopant": "Ga", "codopant": "Ba", "share": 25}, "added_cations_1e14_per_cm2": {"Ba": 1.81, "Ga": 5.44}, "method": "Learned potentials made this structure. NEP89 quenched the two films, and PET-MAD relaxed them, and then, with every mass set to 25 u, melted the middle of the stack at 5000 K, held it at 3200 K for 4.5 ps, cooled it to 1400 K in 9 ps and then to 100 K, and relaxed it. r²SCAN at 500 eV (PAW, Γ point, dipole correction) then relaxed it for up to 12 steps, towards 0.12 eV/Å. Atoms tagged 0 stayed where the potentials put them, and those tagged 2 moved as one body. The undoped stacks' and crystalline oxides' values were calculated beforehand in the DFT code, with the same PAW files. A threshold shift is the vacuum step of a blank, which is the same stack with a layer of HfO₂, less this stack's.", "check_against_measurements": "This method missed its check: for six elements, differences between mean shifts were 0.32 V off, where 0.25 was allowed and predicting no change gives 0.44. That supports a large change's direction, and not its size. The other quantities are unchecked. No measured shift was compared for Ba. No measured shift was compared for Ga.", "limits": "There is no silicon channel, gate metal or fixed charge, and the layer was put at the interface by hand. The potentials have no explicit long-range electrostatics. PET-MAD's energies favour large dipoles more than r²SCAN's do, so it probably exaggerates differences between layers. The slab's free faces can set its gap. The melt's height is fixed by an assumed volume for each oxide, which the added thickness mostly repeats.", "note": "This is one small glass. Its step scatters from glass to glass by 0.6 to 1.2 V, depending on the layer, so only the mean of many is a prediction. A state's shares are as the DFT code divides it among the atoms, and another division would give other shares.", "zero_of_the_shifts": "The blank only adds HfO₂ to HfO₂, which should shift nothing, yet its vacuum step lies 0.26 ± 0.05 V from that of the stack with no layer, for an unknown cause. So the zero of these shifts is unsure by about that much, and those from the blank were mostly more negative than the measured ones.", "threshold_shift_of_all_cells_V": {"mean": -0.39, "standard_error": 0.079, "cells": 128, "mean_from_the_stack_with_no_layer": -0.126}, "r2SCAN": {"vacuum_step_hafnia_less_silica_eV": -1.99, "slab_gap_eV": 3.19, "highest_filled_state_shares": {"O": 0.95, "Si": 0.05, "Hf": 0.0, "Ga": 0.0, "Ba": 0.0}, "lowest_empty_state_shares": {"O": 0.53, "Si": 0.03, "Hf": 0.11, "Ga": 0.31, "Ba": 0.02}, "threshold_shift_V": 0.15, "largest_force_left_eV_per_angstrom": 0.117, "dopants": {"Ba": {"effective_coordination_number": 5.52, "oxygen_bond_angstrom": 2.709, "share_of_its_oxygens_on_Si": 0.57, "share_of_its_oxygens_on_Hf": 0.43}, "Ga": {"effective_coordination_number": 4.38, "oxygen_bond_angstrom": 1.896, "share_of_its_oxygens_on_Si": 0.3, "share_of_its_oxygens_on_Hf": 0.75}}, "Si_O_Si_bridges": 43, "oxygens_on_one_Si": 11, "O_O_bonds": 0}, "structure_from_the_learned_potentials": {"cell_angstrom": [10.5, 10.5, 29.0], "elements": "O Si O Si O O Si Si O Si O Si O O O O Si O O O O Si Si O O O Si O O O O O Si O O O O Si O O O O Si O O Si Si Si O O O Si O O Si O O O O O O Si Si O O O O O Si Si Si Si O Hf O O Hf O O O Hf Hf O O O Hf O Hf O Hf O O Hf O O O O Hf O O O O O Hf Hf O O Hf Hf O O Hf Hf O Hf O O Hf O O O O O O O O Hf O Hf O Hf O O O O O O Hf O O O Hf Hf Hf O O O O Ga O O Ba O O Ga O Ga Ga Ga O Ga Ba O", "tags": "0011100001111100010101111001100101010111011010111111001101100000000000111122222221121211112122221211111121212222222221211112222111221212111121111111111111111111111", "positions_angstrom": [[10.264, 2.8, 5.456], [2.263, 7.018, 7.0], [4.301, 5.047, 12.948], [6.942, 0.658, 12.864], [2.331, 6.52, 15.283], [3.798, 2.827, 8.245], [10.419, 5.594, 7.495], [8.931, 3.667, 5.964], [3.517, 6.931, 5.997], [5.227, 6.238, 13.511], [4.368, 1.019, 9.98], [3.625, 2.421, 9.815], [8.056, 4.43, 11.594], [4.09, 8.94, 10.146], [2.628, 7.058, 8.58], [5.298, 7.05, 7.821], [6.586, 6.3, 8.413], [7.781, 9.866, 13.467], [7.691, 7.498, 8.478], [8.372, 7.003, 10.951], [1.378, 5.684, 6.817], [9.254, 0.693, 16.837], [3.435, 7.73, 15.283], [8.917, 2.517, 9.868], [7.642, 0.666, 16.751], [4.754, 1.205, 6.303], [3.985, 2.627, 6.64], [5.931, 0.303, 11.65], [1.932, 2.124, 13.105], [5.816, 10.239, 8.274], [1.142, 0.468, 6.086], [8.006, 5.88, 16.569], [9.658, 3.0, 8.526], [4.322, 7.53, 13.894], [2.437, 2.69, 6.092], [1.97, 4.53, 11.855], [10.167, 6.987, 8.272], [7.275, 5.808, 11.222], [4.187, 3.779, 10.621], [6.248, 1.371, 14.192], [7.506, 3.908, 5.178], [1.368, 8.102, 10.35], [5.385, 10.149, 10.059], [3.308, 9.922, 7.396], [10.34, 3.207, 11.863], [5.055, 7.336, 6.233], [0.303, 8.485, 9.108], [7.995, 8.256, 9.87], [6.377, 5.671, 9.896], [2.882, 5.232, 18.079], [9.422, 9.023, 9.761], [3.516, 4.945, 11.518], [1.452, 8.335, 6.492], [1.031, 9.946, 8.492], [3.014, 7.752, 10.013], [2.078, 2.359, 10.405], [5.306, 8.948, 6.01], [3.44, 6.476, 10.95], [6.414, 6.421, 12.435], [5.923, 6.235, 5.368], [10.247, 4.506, 8.678], [1.723, 9.815, 7.07], [6.281, 4.722, 5.939], [6.855, 5.044, 7.428], [4.933, 3.802, 6.011], [8.547, 2.899, 7.347], [9.44, 5.187, 6.274], [0.447, 2.175, 7.94], [0.943, 2.064, 6.371], [4.836, 10.209, 6.968], [1.473, 2.906, 11.84], [8.8, 2.933, 11.434], [5.701, 0.23, 18.16], [5.953, 1.641, 16.134], [0.622, 6.439, 23.759], [0.617, 8.881, 23.82], [9.372, 2.493, 23.397], [2.368, 6.488, 21.8], [4.118, 6.438, 23.757], [2.369, 1.241, 21.816], [2.368, 7.734, 23.389], [2.363, 6.4, 19.664], [0.59, 0.002, 20.157], [9.368, 9.213, 22.007], [0.571, 7.758, 20.14], [5.871, 2.493, 23.398], [2.631, 8.067, 18.548], [5.658, 1.524, 19.705], [2.097, 2.648, 17.989], [0.801, 9.012, 18.673], [5.866, 6.492, 21.799], [5.994, 5.67, 17.971], [0.621, 5.076, 22.282], [2.369, 3.959, 22.0], [7.62, 8.881, 23.822], [0.619, 3.638, 23.816], [9.836, 2.042, 17.478], [9.369, 7.737, 23.39], [7.704, 2.545, 19.422], [9.412, 4.702, 18.33], [7.916, 7.752, 19.378], [5.511, 8.365, 18.732], [3.95, 2.7, 19.769], [7.281, 9.403, 18.352], [4.119, 10.328, 22.298], [9.422, 10.17, 18.186], [9.372, 6.489, 21.803], [9.929, 6.215, 16.112], [7.62, 10.329, 22.3], [5.871, 3.964, 22.003], [7.62, 1.196, 23.775], [2.37, 2.491, 23.398], [0.619, 10.328, 22.299], [9.373, 3.959, 21.998], [7.622, 5.075, 22.279], [0.622, 1.194, 23.775], [4.117, 8.879, 23.818], [9.518, 6.405, 19.618], [4.12, 1.193, 23.774], [7.578, 5.306, 20.084], [4.21, 5.767, 20.211], [3.774, 3.642, 16.106], [0.724, 5.247, 20.1], [5.87, 9.217, 22.01], [7.623, 3.638, 23.813], [5.87, 1.245, 21.816], [5.868, 7.735, 23.389], [6.075, 5.81, 14.869], [9.336, 1.343, 19.723], [10.28, 7.352, 17.786], [4.119, 5.075, 22.281], [2.368, 9.214, 22.007], [7.567, 0.052, 20.116], [9.37, 1.24, 21.817], [0.731, 4.609, 16.468], [7.617, 6.441, 23.753], [0.414, 2.547, 19.822], [2.286, 1.411, 19.667], [2.208, 10.499, 18.134], [4.06, 0.185, 20.16], [4.118, 3.636, 23.814], [7.409, 4.145, 18.114], [3.965, 9.509, 17.574], [6.004, 6.682, 19.721], [8.025, 1.826, 12.29], [5.643, 2.864, 17.987], [9.746, 7.71, 14.788], [4.29, 0.604, 16.264], [2.539, 4.971, 16.225], [7.375, 8.536, 16.407], [6.707, 9.052, 10.289], [1.994, 1.312, 15.38], [9.865, 10.487, 15.553], [7.263, 3.379, 16.145], [6.337, 6.912, 16.498], [2.759, 9.099, 15.756], [7.652, 4.725, 15.009], [3.815, 3.555, 18.029], [8.605, 9.156, 14.915], [4.614, 7.686, 16.449], [0.452, 3.576, 18.14], [0.008, 6.288, 12.483], [9.273, 5.075, 14.375]]}, "structure_after_r2SCAN": {"cell_angstrom": [10.5, 10.5, 29.0], "elements": "O Si O Si O O Si Si O Si O Si O O O O Si O O O O Si Si O O O Si O O O O O Si O O O O Si O O O O Si O O Si Si Si O O O Si O O Si O O O O O O Si Si O O O O O Si Si Si Si O Hf O O Hf O O O Hf Hf O O O Hf O Hf O Hf O O Hf O O O O Hf O O O O O Hf Hf O O Hf Hf O O Hf Hf O Hf O O Hf O O O O O O O O Hf O Hf O Hf O O O O O O Hf O O O Hf Hf Hf O O O O Ga O O Ba O O Ga O Ga Ga Ga O Ga Ba O", "tags": "0011100001111100010101111001100101010111011010111111001101100000000000111122222221121211112122221211111121212222222221211112222111221212111121111111111111111111111", "positions_angstrom": [[10.264, 2.8, 5.456], [2.263, 7.018, 7.0], [4.336, 5.018, 12.864], [6.958, 0.644, 12.735], [2.389, 6.45, 14.997], [3.798, 2.827, 8.245], [10.419, 5.594, 7.495], [8.931, 3.667, 5.964], [3.517, 6.931, 5.997], [5.224, 6.254, 13.37], [4.288, 0.962, 9.946], [3.598, 2.381, 9.785], [8.045, 4.411, 11.557], [4.087, 8.912, 10.134], [2.628, 7.058, 8.58], [5.298, 7.05, 7.821], [6.586, 6.3, 8.413], [7.771, 9.826, 13.287], [7.691, 7.498, 8.478], [8.414, 6.982, 10.905], [1.378, 5.684, 6.817], [9.236, 0.674, 16.58], [3.427, 7.712, 15.068], [8.91, 2.495, 9.847], [7.629, 0.658, 16.521], [4.754, 1.205, 6.303], [3.985, 2.627, 6.64], [5.966, 0.353, 11.501], [1.92, 2.05, 12.972], [5.816, 10.239, 8.274], [1.142, 0.468, 6.086], [7.99, 5.86, 16.375], [9.658, 3.0, 8.526], [4.339, 7.573, 13.69], [2.437, 2.69, 6.092], [1.985, 4.489, 11.828], [10.167, 6.987, 8.272], [7.31, 5.802, 11.173], [4.183, 3.722, 10.601], [6.22, 1.329, 14.034], [7.506, 3.908, 5.178], [1.355, 8.093, 10.339], [5.367, 10.125, 10.009], [3.308, 9.922, 7.396], [10.342, 3.235, 11.803], [5.055, 7.336, 6.233], [0.29, 8.49, 9.095], [7.994, 8.257, 9.864], [6.375, 5.655, 9.88], [2.88, 5.229, 17.797], [9.412, 9.041, 9.746], [3.516, 4.907, 11.462], [1.452, 8.335, 6.492], [1.031, 9.946, 8.492], [3.0, 7.744, 10.006], [2.031, 2.369, 10.31], [5.306, 8.948, 6.01], [3.407, 6.448, 10.929], [6.446, 6.449, 12.357], [5.923, 6.235, 5.368], [10.247, 4.506, 8.678], [1.723, 9.815, 7.07], [6.281, 4.722, 5.939], [6.855, 5.044, 7.428], [4.933, 3.802, 6.011], [8.547, 2.899, 7.347], [9.44, 5.187, 6.274], [0.447, 2.175, 7.94], [0.943, 2.064, 6.371], [4.836, 10.209, 6.968], [1.455, 2.888, 11.752], [8.806, 2.934, 11.4], [5.701, 0.259, 17.901], [5.897, 1.634, 15.944], [0.622, 6.452, 23.488], [0.616, 8.893, 23.55], [9.371, 2.506, 23.127], [2.367, 6.501, 21.529], [4.117, 6.45, 23.486], [2.368, 1.253, 21.545], [2.367, 7.747, 23.118], [2.36, 6.384, 19.391], [0.589, 0.001, 19.895], [9.368, 9.226, 21.736], [0.553, 7.761, 19.887], [5.87, 2.505, 23.127], [2.625, 8.062, 18.323], [5.667, 1.526, 19.454], [2.106, 2.639, 17.731], [0.793, 8.999, 18.418], [5.865, 6.505, 21.529], [5.964, 5.667, 17.741], [0.62, 5.088, 22.011], [2.368, 3.971, 21.73], [7.619, 8.894, 23.552], [0.619, 3.65, 23.546], [9.839, 2.021, 17.206], [9.368, 7.749, 23.12], [7.721, 2.552, 19.177], [9.439, 4.693, 18.037], [7.911, 7.754, 19.118], [5.511, 8.384, 18.498], [3.938, 2.686, 19.529], [7.279, 9.414, 18.103], [4.118, 10.34, 22.028], [9.417, 10.154, 17.929], [9.371, 6.501, 21.533], [9.926, 6.139, 15.888], [7.62, 10.341, 22.03], [5.87, 3.976, 21.732], [7.62, 1.208, 23.504], [2.369, 2.503, 23.128], [0.618, 10.34, 22.028], [9.372, 3.971, 21.728], [7.622, 5.088, 22.009], [0.622, 1.206, 23.504], [4.117, 8.892, 23.548], [9.517, 6.408, 19.345], [4.12, 1.206, 23.503], [7.585, 5.31, 19.811], [4.207, 5.761, 19.946], [3.845, 3.588, 15.886], [0.718, 5.248, 19.837], [5.87, 9.23, 21.74], [7.622, 3.65, 23.542], [5.869, 1.257, 21.545], [5.868, 7.748, 23.118], [6.038, 5.799, 14.73], [9.34, 1.347, 19.455], [10.283, 7.33, 17.538], [4.118, 5.087, 22.011], [2.368, 9.226, 21.737], [7.564, 0.06, 19.854], [9.369, 1.252, 21.547], [0.767, 4.566, 16.179], [7.617, 6.453, 23.482], [0.413, 2.544, 19.552], [2.277, 1.4, 19.4], [2.192, 10.492, 17.88], [4.061, 0.172, 19.89], [4.118, 3.649, 23.544], [7.408, 4.155, 17.865], [3.955, 9.489, 17.355], [6.005, 6.692, 19.46], [8.058, 1.819, 12.259], [5.653, 2.89, 17.795], [9.763, 7.656, 14.594], [4.269, 0.533, 16.019], [2.58, 4.898, 15.933], [7.373, 8.517, 16.179], [6.675, 8.992, 10.286], [1.952, 1.196, 15.196], [9.858, 10.438, 15.319], [7.239, 3.359, 15.917], [6.33, 6.914, 16.293], [2.682, 9.032, 15.566], [7.616, 4.718, 14.8], [3.82, 3.566, 17.805], [8.622, 9.094, 14.698], [4.606, 7.692, 16.234], [0.457, 3.55, 17.853], [0.103, 6.3, 12.325], [9.25, 5.032, 14.187]]}, "run_times": ["melt and quench of 2 cells with the learned potential PET-MAD, 64 runs (163 atoms): 2,168 to 7,586 s each on 4 vCPUs (AMD EPYC, Intel Xeon).", "r²SCAN relaxation, 128 runs (163 atoms): 116 to 710 s each on 16 vCPUs (AMD EPYC, Intel Xeon).", "HSE06 single point, 4 runs (163 atoms): 454 to 679 s each on 16 vCPUs (AMD EPYC)."]}